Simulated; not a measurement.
{"formula": "SrCuF4", "space_group": "I4_1/a", "property": "band gap and magnetic moments under pressure", "method": {"name": "r²SCAN, from cells of slightly less and more volume with the shape and atoms relaxed, at 0 K", "program": "dft", "known_error": "In our tests of r²SCAN on nine mostly stiff crystals without moments, the gap's dE/d ln V was on average 1.0 eV from the measured one and its dE/dP 7 meV per GPa, though a soft crystal's error per GPa can be many times that, and those tests say nothing of a magnet's slopes."}, "notes": ["The remaining notes are on the crystal's structure and ground state.", "r²SCAN can choose the wrong magnetic order, or give one to a crystal that really has none."], "caution": "The crystal's structure or ground state is in some doubt; see the notes after the results.", "values": {"gap_slope_with_pressure_meV_per_GPa": 66.0, "gap_slope_with_log_volume_eV": -3.79, "least_direct_gap_slope_with_log_volume_eV": -3.71, "log_moment_slope_with_log_volume": -0.11, "hydrostatic_bulk_modulus_GPa": 57.5}, "structure": {"origin_choice": 2, "cell": {"a": 5.653, "c": 10.73}, "sites": [["Sr", "4a", 0, 0.25, 0.125], ["Cu", "4b", 0, 0.25, 0.625], ["F", "16f", 0.1334, 0.0395, 0.3224]], "relaxed_in": "r²SCAN", "starting_structure": "a calculated one from the Alexandria database"}, "ground_state": {"method": "r²SCAN", "program": "dft", "energy_above_hull_meV_per_atom": 74, "band_gap_eV": 2.14, "magnetic_order": "antiferromagnetic"}, "notes_on_the_results": {"notes": ["With 2% less and more volume (steps of 0.02 in ln V), and the shape and atoms relaxed, in the same magnetic order, the pressure changes by +1.15 and −1.15 GPa, which is a bulk modulus of 57.5 GPa. Each 1% of volume changes a by 0.08% and c by 0.84%.", "The r²SCAN gap changes by +79 meV when squeezed and by −73 meV when stretched, so dE/d ln V is −3.79 eV and dE/dP is 66.0 meV per GPa.", "The least direct gap changes by +77 meV when squeezed and by −71 meV when stretched, so its dE/d ln V is −3.71 eV and its dE/dP is 64.5 meV per GPa.", "The integral of the spin density's size, which is 0.18 μB per atom, changes by +0.23% when squeezed and by −0.19% when stretched, so d ln m/d ln V is −0.11.", "The remaining notes are on the crystal's structure and ground state.", "The crystal lies 74 meV per atom above another structure of this formula, a measured one (COD 1534089) in space group I4/mcm.", "Without a U, the gap in r²SCAN of a compound with moments on an open d shell can be several times too narrow."]}, "run_times": {"this_property": ["r²SCAN relaxation in a fixed cell, 7 runs (12 atoms, 245 k-points, spin-polarised): from 22 s to 39 s (both of those: 4 steps) on 16 vCPUs (Intel Xeon), summing to 3.4 min.", "r²SCAN single point with band energies, 3 runs (12 atoms, 245 k-points, bands at 44 k-points, spin-polarised): 20 to 22 s each on 16 vCPUs (Intel Xeon), summing to 63 s.", "Together these used 71 vCPU-minutes."]}}